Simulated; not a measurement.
{"formula": "Pb4V2O4(Se2O5)(SeO3)4", "space_group": "Fdd2", "property": "relaxed structure and ground state", "method": {"name": "B3LYP", "program": "dft", "in_general": "The crystal is relaxed with density functional theory in a plane-wave PAW code, using B3LYP, a hybrid functional that was fitted to molecules, with a fifth of exact exchange, with spin. DFT starts from a learned potential's guess (PET-MAD or PET-OMat) where that lies near the starting structure, and from the starting structure too where the guess goes far. A few collinear magnetic orders are tried wherever a moment survives, and the relaxation keeps the starting symmetry unless such an order lowers it. All this is at 0 K, for perfectly ordered crystals, without zero-point energy, spin–orbit coupling, a Hubbard U or long-range dispersion forces. Here r²SCAN relaxes each crystal first and searches its magnetic orders. B3LYP then relaxes it again on a coarser k-mesh, and its energy is corrected to the usual mesh by the change that r²SCAN shows between the two. In HSE06, where we tested it, that leaves an error of about 2 meV per atom in an insulator, and up to 20 in a metal. Where both functionals give a crystal no moments and a gap of over 0.15 eV, and r²SCAN shows that the coarser mesh displaces its structure, that is corrected in the same way.", "caveats": ["Spin–orbit coupling, which is left out, may narrow this gap. In our tests on 186 insulators with lead, pooled over methods from PBE and r²SCAN to hybrids and G₀W₀, it took 0.3 eV off the gap in the median, and up to 1.4."]}, "structure": {"cell": {"a": 12.359, "b": 26.483, "c": 13.729}, "sites": [["Pb", "16b", 0.0969, 0.2055, 0], ["Pb", "16b", 0.1231, 0.1206, 0.7161], ["V", "16b", 0.1064, 0.1329, 0.2549], ["Se", "16b", 0.0974, 0.0649, 0.9519], ["Se", "16b", 0.1057, 0.4443, 0.72], ["Se", "16b", 0.1241, 0.0212, 0.5205], ["O", "8a", 0, 0, 0.461], ["O", "16b", 0.0134, 0.4235, 0.5244], ["O", "16b", 0.037, 0.3996, 0.7875], ["O", "16b", 0.0405, 0.2062, 0.5436], ["O", "16b", 0.0455, 0.0614, 0.8377], ["O", "16b", 0.0741, 0.0488, 0.6217], ["O", "16b", 0.0618, 0.1641, 0.1613], ["O", "16b", 0.0743, 0.2173, 0.8119], ["O", "16b", 0.0753, 0.1558, 0.3872], ["O", "16b", 0.0816, 0.3312, 0.4699], ["O", "16b", 0.0874, 0.3722, 0.1969]], "relaxed_in": "B3LYP", "starting_structure": "a measured one from the Crystallography Open Database", "before_relaxation": {"space_group": "Fdd2", "cell": {"a": 12.215, "b": 25.029, "c": 13.015}, "sites": [["Pb", "16b", 0.1076, 0.2117, 0], ["Pb", "16b", 0.1216, 0.1295, 0.722], ["V", "16b", 0.1074, 0.1321, 0.2568], ["Se", "16b", 0.0979, 0.0598, 0.9608], ["Se", "16b", 0.1096, 0.4501, 0.7256], ["Se", "16b", 0.118, 0.0287, 0.5089], ["O", "8a", 0, 0, 0.4459], ["O", "16b", 0.0154, 0.427, 0.5333], ["O", "16b", 0.0303, 0.4059, 0.7921], ["O", "16b", 0.0435, 0.2107, 0.5601], ["O", "16b", 0.0477, 0.0562, 0.8403], ["O", "16b", 0.0582, 0.0557, 0.6135], ["O", "16b", 0.0593, 0.1678, 0.1602], ["O", "16b", 0.0693, 0.2258, 0.8046], ["O", "16b", 0.0697, 0.1571, 0.3961], ["O", "16b", 0.0772, 0.3317, 0.4604], ["O", "16b", 0.0874, 0.3697, 0.2046]]}}, "values": {"volume_Å3_per_atom": 17.02, "density_g_per_cm3": 5.15, "band_gap_eV": 4.09, "least_direct_gap_eV": 4.09, "magnetic_order": "none"}, "measured": ["Measured at an unlisted temperature: a = 12.215 Å, b = 25.029 Å and c = 13.015 Å (Yeon et al., Inorganic Chemistry, 2011; COD 4327891). The relaxed volume is 12.9% larger. In the measured cell, the relaxed fractional coordinates put every atom within 0.29 Å of its measured place."], "notes_on_the_results": {"notes": ["Relaxed Pb₄V₂O₄(Se₂O₅)(SeO₃)₄: space group Fdd2, 66 atoms in the primitive cell, 17.02 Å³ per atom, 5.15 g/cm³", "Neighbours: Pb1 has 6 O at 2.45 to 2.95 Å [1 more O at 3.19 Å]. Pb2 has 6 O at 2.38 to 2.94 Å [1 more O at 3.09 Å]. V has 5 O (2 at 1.62 to 1.64 and 3 at 1.95 to 2.02 Å, the nearest two 111° apart). Se1, Se2 and Se3 have 3 O at 1.66 to 1.83 Å [SeO₃ trigonal pyramid]. O1 has 2 Se at 1.83 Å (127° apart). O2 has 1 Se at 1.72 Å and 1 V at 1.95 Å (Se–O–V 132°). O3 and O9 have 1 Se at 1.73 to 1.75 Å, 1 V at 1.95 to 2.02 Å (Se–O–V 127 to 134°) and 1 Pb at 2.80 to 2.81 Å. O4 has 1 Se at 1.66 Å and 1 Pb at 2.95 Å (Se–O–Pb 118°). O5 and O11 have 1 Se at 1.70 to 1.72 Å and 2 Pb at 2.46 to 2.77 Å. O6 has 1 Se at 1.69 Å and 1 Pb at 2.38 Å (Se–O–Pb 134°). O7 and O10 have 1 V at 1.62 to 1.64 Å and 1 Pb at 2.45 to 2.51 Å (V–O–Pb 135 to 150°). O8 has 1 Se at 1.66 Å and 2 Pb at 2.62 and 2.94 Å. The shortest Pb–V distance is 3.78 Å and Pb–Pb 3.99 Å.", "DFT ends in this structure both from the starting structure and from a learned potential's guess. Those two relaxations were in r²SCAN, from whose result B3LYP went on.", "Formation energy: −1.319 eV per atom, from fcc Pb (space group Fm-3m), bcc V (space group Im-3m), trigonal Se (space group P3_121) and O₂ molecules.", "Magnetism: no moments.", "r²SCAN had relaxed the crystal to 15.29 Å³ per atom.", "Band gap (B3LYP): 4.09 eV, direct, at Γ. Spin–orbit coupling, which is left out, may narrow this gap. In our tests on 186 insulators with lead, pooled over methods from PBE and r²SCAN to hybrids and G₀W₀, it took 0.3 eV off the gap in the median, and up to 1.4. On this structure r²SCAN's gap is 2.69 eV, and direct."]}, "run_times": {"this_calculation": ["The learned potential PET-OMat, first guess at the structure, which DFT may not use (66 atoms): 19 s on 4 vCPUs (Intel Xeon).", "r²SCAN single point, 5 runs (66 atoms): from 13 s (9 k-points) to 60 s (45 k-points) on 16 vCPUs, summing to 3.6 min.", "r²SCAN relaxation, 2 runs (66 atoms, 9 k-points): 40 s (9 steps) and 77 s (8 steps) on 16 vCPUs.", "B3LYP relaxation (66 atoms, 9 k-points, 14 steps): 7.2 min on 32 vCPUs (AMD EPYC).", "r²SCAN single point with band energies, 2 runs (66 atoms, 9 k-points): 24 s (bands at 4 k-points) and 69 s (bands at 40 k-points) on 16 vCPUs (AMD EPYC).", "B3LYP single point (66 atoms, 9 k-points): 50 s on 32 vCPUs (AMD EPYC).", "Together these used 6.2 vCPU-hours."]}}